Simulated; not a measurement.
{"compound": "Bi(C8H18PS2)3", "formula": "C24H54BiP3S6", "g_per_mol": 837.0, "ligands_with_charges_guessed_from_their_bond_lengths": {"C8H18PS2": "CC(C)CP(=S)([S-])CC(C)C, bound by 2 S"}, "crystal": "The start is a measured structure (at 100 K, Shad et al., 2010, doi:10.1107/S1600536810015618; COD 2226321). As it's used here, it's in P2_1/c and is made of molecules, with 4 C24H54BiP3S6 in a primitive cell.", "method": "Plane-wave PAW DFT in VASP 6.6.1, at 520 eV, without spin–orbit coupling. rev-vdW-DF2 relaxed the crystal, with its cell and in its starting symmetry unless a mode at Γ proved clearly unstable, and the free molecule. r²SCAN-D4, r²SCAN+rVV10 and, in all but the dearest crystals, PBE0-D4 are single points on those structures. The compound is taken to stay this crystal and to evaporate whole: melting, other crystal forms, the loss of a ligand and decomposition weren't calculated, so a value doesn't show that it can be sublimed. Each molecule is in a cube that keeps it over 9 Å from its images, with a dipole correction. The crystal's k-mesh is 2×2×1 for its energies, in a primitive cell of 10.8×13.9×24.0 Å, and repeats over at least 10.5 Å for its relaxation. PBE0's exact exchange is cut off at 7 Å in both phases. No larger or smaller molecule was tried in the vapour. Its vibrations weren't calculated, so it has no vapour pressure, and the crystal's stability is untested.", "known_errors": ["In a check against measurements, rev-vdW-DF2 met our marks for enthalpies and temperatures, but missed our mark for changes between like compounds. They're mostly halides, carbonyls, cyclopentadienyls and β-diketonates, with no amide or alkoxide. Some vibrations, single points and gases' shapes were redone after its first scores.", "On 69 measured crystals the enthalpy's mean error was 13% in rev-vdW-DF2, 13% in r²SCAN-D4, 19% in r²SCAN+rVV10 and 11% in PBE0-D4, with biases of +8%, +3%, +17% and +3%. Part of that is the measurements', as two of one compound differ by 13% on average, in the 39 that have several. In rev-vdW-DF2 the change between 92 like pairs was off by 14 kJ/mol (81% of its mean size), with the right sign in 40 of the 53 changes of 10 kJ/mol or more.", "On 29, the kelvins at which a measured pressure is reached were off by 8%, 12%, 8% and 12%, in that order of methods, and the pressures by a mean 1.0, 1.6, 1.0 and 1.7 powers of ten. For the 16 metal-organics, hypothetical packings included, log10 of the calculated pressure over the measured one averaged +1.2, +1.9, +0.1 and +2.4, and 9 M(acac)3's entropies of sublimation were 12 to 20% too high, which r²SCAN+rVV10's high enthalpies offset.", "Hypothetical packings were off by 24% in 25 enthalpies and 15% in 6 temperatures, in rev-vdW-DF2. The worst temperature, ZrBr4's, was off by -44%.", "A second DFT program, our DFT code, repeated 44 early crystals' static energies on the same structures. It differed by a mean 1.5% in r²SCAN+rVV10, but was always lower in rev-vdW-DF2: by 4 to 7% for compounds with carbon, and by up to 18% for halides.", "In small crystals, 680 eV (six tested) or finer grids (five) moved the static energies by 0.6% at most. Another 3 Å on the least vacuum and the mesh's least repeat (eleven) moved them by up to 0.3%, or 2% in SbI3. A larger cell for the vibrations moved six crystals' entropies by up to 1.6%, and their lowest optical modes by up to 7%, but in 39 whose first cell had forces of over 0.04 eV/Å it moved the entropy by up to 6%, and in 17 of those a low mode by 10 to 58%. ", "For a random 30 early molecules of over 35 atoms, a longer search of the gas's shapes, from another seed, gained at most 0.6 kJ/mol (0.3% of the static energy). "], "spin": {"net_unpaired_electrons": "0", "about": "No other spin of the crystal's own molecule was calculated."}, "sublimation": [{"change": "Bi(C8H18PS2)3, crystal → Bi(C8H18PS2)3, gas", "static_energy_kJ_per_mol": {"rev-vdW-DF2": 202.4, "r²SCAN-D4": 172.8, "r²SCAN+rVV10": 199.5, "PBE0-D4": 174.1, "range": "29.6 kJ/mol, 16% of their mean size"}, "enthalpy_at_298_K_kJ_per_mol_guessed_as_2RT_less": {"rev-vdW-DF2": 197.4, "r²SCAN-D4": 167.8, "r²SCAN+rVV10": 194.6, "PBE0-D4": 169.2, "range": "29.6 kJ/mol, 16% of their mean size"}}], "parts_of_the_first_static_energy_kJ_per_mol": {"parting_the_rigid_molecules_in_rev-vdW-DF2": 222.9, "their_relaxing_in_the_gas_in_rev-vdW-DF2": -20.5, "the_D4_term_of_r²SCAN-D4": 125.2, "the_D4_term_of_PBE0-D4": 197.6}, "in_rev-vdW-DF2": {"mean_bonds_Å": {"measured": {"Bi–S": 2.804}, "relaxed_crystal": {"Bi–S": 2.828}, "gas": {"Bi–S": 2.823}}, "crystal": {"density_g_per_cm3": 1.55, "short_contacts_between_molecules_Å": {"S···H": 2.7, "H···H": 2.12, "C···H": 2.83}, "space_group": "P2_1/c", "hall_symbol": "-P 2ybc", "cell_Å_and_degrees": [13.878, 10.758, 27.579, 90.0, 119.431, 90.0], "fractional_sites": "Bi 0.5730 0.7040 0.1695; S 0.3786 0.8298 0.1469; S 0.4651 0.5499 0.2094; S 0.7234 0.8308 0.2683; S 0.7703 0.5582 0.2218; S 0.6022 0.8753 0.0986; S 0.5108 0.5777 0.0688; P 0.3548 0.6917 0.1907; P 0.8373 0.6998 0.2776; P 0.5403 0.7397 0.0394; C 0.1906 0.5930 0.0574; C 0.0714 0.4798 0.0885; C 0.3069 0.7220 0.3256; C 0.4947 0.6528 0.3429; C 0.7878 0.6511 0.3923; C 0.9156 0.4696 0.4133; C 0.0025 0.7908 0.1946; C 0.8896 0.9580 0.2072; C 0.7889 0.5811 0.0809; C 0.8246 0.7386 0.0238; C 0.2033 0.7739 0.9317; C 0.3047 0.9347 0.0051; C 0.1857 0.5358 0.1070; C 0.3734 0.6724 0.2989; C 0.8412 0.5634 0.3686; C 0.9144 0.8187 0.2112; C 0.7583 0.7092 0.0533; C 0.3104 0.8030 0.9857; C 0.2133 0.6301 0.1538; C 0.3649 0.7623 0.2532; C 0.9100 0.6349 0.3479; C 0.9500 0.7696 0.2702; C 0.6342 0.7189 0.0111; C 0.4116 0.7854 0.9776; H 0.1366 0.6757 0.0416; H 0.1623 0.5257 0.0230; H 0.2752 0.6220 0.0688; H 0.0671 0.4388 0.1241; H 0.0519 0.4065 0.0571; H 0.0063 0.5513 0.0697; H 0.3128 0.6573 0.3579; H 0.2187 0.7338 0.2947; H 0.3390 0.8134 0.3453; H 0.5321 0.7422 0.3634; H 0.5428 0.6156 0.3243; H 0.5014 0.5868 0.3751; H 0.7381 0.5981 0.4063; H 0.7337 0.7200 0.3614; H 0.8527 0.7015 0.4285; H 0.9525 0.4024 0.3969; H 0.9841 0.5176 0.4491; H 0.8678 0.4172 0.4287; H 0.9734 0.8207 0.1513; H 0.0212 0.6905 0.1973; H 0.0800 0.8414 0.2216; H 0.9656 0.0089 0.2360; H 0.8250 0.9790 0.2181; H 0.8609 0.9921 0.1645; H 0.7686 0.5087 0.0490; H 0.7441 0.5596 0.1036; H 0.8783 0.5757 0.1107; H 0.9143 0.7308 0.0528; H 0.8079 0.8334 0.0066; H 0.8033 0.6733 0.9891; H 0.1325 0.7769 0.9394; H 0.2053 0.6815 0.9151; H 0.1884 0.8434 0.8993; H 0.3797 0.9585 0.0443; H 0.2331 0.9437 0.0120; H 0.2949 0.0025 0.9729; H 0.2477 0.4604 0.1245; H 0.3383 0.5808 0.2800; H 0.7751 0.5114 0.3332; H 0.8378 0.7695 0.1815; H 0.7778 0.7806 0.0857; H 0.3176 0.7361 0.0177; H 0.2010 0.5864 0.1867; H 0.1583 0.7122 0.1382; H 0.4372 0.8248 0.2697; H 0.2913 0.8233 0.2376; H 0.9725 0.5731 0.3467; H 0.9553 0.7123 0.3764; H 0.9875 0.8439 0.3019; H 0.0124 0.6952 0.2822; H 0.6051 0.6359 0.9839; H 0.6180 0.8010 0.9840; H 0.4292 0.8704 0.9607; H 0.3972 0.7086 0.9480"}, "gas": {"Bi(C8H18PS2)3": {"search": "The learned potential OrbMol-v2 relaxed 112 shaken starts, with any groups turned, and no other isomer tried. DFT relaxed the shape that it has in the crystal's start, and the potential's lowest. The second ended lower, by 12.3 kJ/mol.", "ligand_atoms_at_bonding_distance": "Bi has 6 S", "dipole_D": 0.43, "structure_Å": "Bi -0.082 0.059 -0.055; S 0.811 -2.523 -0.804; S -0.524 -0.145 -2.826; S 2.583 0.960 0.272; S -0.199 2.869 -0.105; S -0.229 -0.708 2.668; S -2.821 -0.182 0.539; P 0.406 -1.952 -2.708; P 1.792 2.828 0.318; P -2.231 -0.853 2.368; C -2.195 -5.169 -3.468; C -2.876 -2.935 -2.516; C 3.598 -0.111 -4.488; C 3.995 -1.365 -2.334; C 4.154 4.263 -2.853; C 1.894 3.171 -3.095; C 0.728 3.968 4.101; C 2.193 1.930 3.839; C -2.778 2.461 3.073; C -3.220 1.811 5.469; C -3.337 -4.566 1.053; C -1.010 -4.277 1.988; C -1.715 -3.905 -2.746; C 2.940 -0.774 -3.273; C 3.114 3.352 -2.190; C 1.280 2.928 3.122; C -2.568 1.392 4.147; C -2.261 -3.560 1.474; C -0.561 -3.273 -3.541; C 1.926 -1.844 -3.730; C 2.752 3.917 -0.808; C 2.013 3.626 1.955; C -3.108 0.015 3.729; C -2.824 -2.581 2.526; H -2.598 -4.922 -4.466; H -2.999 -5.660 -2.897; H -1.379 -5.896 -3.602; H -2.580 -2.063 -1.916; H -3.699 -3.444 -1.989; H -3.269 -2.562 -3.478; H 4.321 0.656 -4.168; H 2.848 0.374 -5.133; H 4.144 -0.853 -5.095; H 4.607 -2.116 -2.865; H 3.530 -1.851 -1.464; H 4.668 -0.577 -1.964; H 4.457 3.857 -3.830; H 5.058 4.367 -2.232; H 3.740 5.271 -3.023; H 2.206 2.814 -4.089; H 1.175 2.447 -2.686; H 1.363 4.129 -3.230; H 0.019 4.649 3.604; H 1.542 4.576 4.532; H 0.201 3.476 4.935; H 3.037 2.454 4.319; H 2.601 1.185 3.141; H 1.636 1.392 4.623; H -3.848 2.560 2.825; H -2.240 2.230 2.143; H -2.423 3.439 3.436; H -3.040 1.070 6.265; H -4.311 1.923 5.351; H -2.820 2.779 5.808; H -2.941 -5.266 0.300; H -4.213 -4.058 0.621; H -3.678 -5.162 1.917; H -0.237 -3.561 2.301; H -0.583 -4.919 1.202; H -1.260 -4.917 2.853; H -1.309 -4.202 -1.761; H 2.389 0.012 -2.723; H 3.577 2.360 -2.026; H 0.419 2.373 2.705; H -1.481 1.277 4.318; H -1.981 -2.977 0.576; H -0.927 -2.843 -4.492; H 0.184 -4.050 -3.792; H 2.388 -2.847 -3.755; H 1.551 -1.624 -4.746; H 2.174 4.855 -0.905; H 3.677 4.152 -0.249; H 3.098 3.699 2.151; H 1.630 4.653 1.808; H -4.169 0.084 3.425; H -3.053 -0.681 4.586; H -2.597 -2.923 3.552; H -3.923 -2.497 2.438"}}}, "run_times": ["r²SCAN single point on a molecule, to choose its spin, in VASP (88 atoms): 113 s on 32 vCPUs (AMD EPYC).", "rev-vdW-DF2 relaxation of a crystal and its cell in VASP (352 atoms): 2,981 s on 32 vCPUs (AMD EPYC).", "single points on a crystal, up to r²SCAN+rVV10, in VASP (352 atoms): 3,067 s on 32 vCPUs (AMD EPYC).", "single points on a crystal, up to PBE0, in VASP (352 atoms): 13,993 s on 32 vCPUs (Intel Xeon).", "rev-vdW-DF2 single point on a molecule in its crystal's shape, in VASP (88 atoms): 321 s on 32 vCPUs (AMD EPYC).", "a search of a molecule's shapes, with the learned potential OrbMol-v2 (88 atoms): 979 s on 8 vCPUs (AMD EPYC).", "rev-vdW-DF2 relaxation of a molecule in VASP, 2 runs (88 atoms): 817 to 1,728 s each on 32 vCPUs (AMD EPYC).", "single points on a molecule, up to r²SCAN+rVV10, in VASP (88 atoms): 710 s on 32 vCPUs (AMD EPYC).", "single points on a molecule, up to PBE0, in VASP (88 atoms): 664 s on 32 vCPUs (AMD EPYC)."]}